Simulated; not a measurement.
{"formula": "BaCaZn4", "space_group": "Immm", "property": "Bader charges", "method": {"name": "r²SCAN, with Bader's analysis of the density", "program": "our DFT code", "known_error": "In our tests on over 100 crystals, our DFT code's and VASP's mean charges of an element differed by 0.01 e in the median, and by about 0.3 e at most, in perchlorates, where our DFT code's match a calculation with all the electrons."}, "notes": ["A Bader charge is not an oxidation state: in a salt it's usually smaller, and in an alloy it also counts how the atoms share the space.", "Our own script averages the atoms' charges, and gives any maximum of the density on a bond between two like atoms of a non-metal or metalloid to those atoms.", "Electrons between the atoms, as in an electride, count as an atom's unless the density has a maximum there."], "structure": {"cell": {"a": 4.449, "b": 7.814, "c": 8.602}, "sites": [["Ba", "2a", 0, 0, 0], ["Ca", "2c", 0.5, 0.5, 0], ["Zn", "8l", 0, 0.3346, 0.238]], "relaxed_in": "r²SCAN", "starting_structure": "a calculated one from the Alexandria database"}, "values": {"mean_charges_e": {"Ba": 1.13, "Ca": 1.4, "Zn": -0.63}, "mean_basin_volumes_Å3": {"Ba": 27.9, "Ca": 16.1, "Zn": 26.4}}, "ground_state": {"method": "r²SCAN", "program": "our DFT code", "energy_above_hull_meV_per_atom": 52, "magnetic_order": "none"}, "run_times": {"this_property": ["Our DFT code, r²SCAN single point with Bader charges (6 atoms, 576 k-points): 19 s on 4 vCPUs (AMD EPYC)."]}}